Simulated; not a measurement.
{"formula": "Pt3SnBi2", "space_group": "Cmcm", "property": "electric field gradients and quadrupole couplings", "method": {"name": "r²SCAN", "program": "dft", "known_error": "These runs use's own PAW data, which differ from the ground state's."}, "notes": ["Spin–orbit coupling is left out, which can move the gradients at and beside Pt, Sn and Bi. In our tests it moved some heavy elements' by next to nothing, and Bi's in Bi₂Se₃ by over half."], "caution": "Some of these results are doubtful; see the notes after them.", "values": {"sites": {"Pt1": {"Vzz_1e21_V_per_m2": -15.2, "asymmetry": 0.08}, "Pt2": {"Vzz_1e21_V_per_m2": -16.9, "asymmetry": 0.1}, "Sn": {"Vzz_1e21_V_per_m2": 5.53, "asymmetry": 0.03}, "Bi": {"Vzz_1e21_V_per_m2": -2.69, "asymmetry": 0.62, "Vzz_axis": "at 37° to its shortest bond (to Pt)", "isotope": "209Bi", "quadrupole_coupling_size_MHz": 27.5, "highest_NQR_line_MHz": 4.44}}}, "structure": {"cell": {"a": 12.929, "b": 7.416, "c": 5.543}, "sites": [["Pt", "4a", 0, 0, 0], ["Pt", "8e", 0.3455, 0, 0], ["Sn", "4c", 0, 0.3291, 0.25], ["Bi", "8g", 0.1686, 0.835, 0.25]], "relaxed_in": "r²SCAN", "starting_structure": "a calculated one from the Alexandria database"}, "ground_state": {"method": "r²SCAN", "program": "dft", "energy_above_hull_meV_per_atom": 16, "magnetic_order": "none"}, "notes_on_the_results": {"notes": ["The gradients are for atoms at rest. Vzz is the tensor's principal value of largest size. A coupling is the size of eQVzz/h, for the isotope's tabulated quadrupole moment Q (Stone, IAEA, INDC(NDS)-0833, 2021, and for Bi arXiv:2503.19488). A site's number counts its element's sites in the structure's order.", "At Bi, a coarser mesh of k-points changes the gradient by 20%.", "By Löwdin's projections in the DFT code, Bi's p orbital along the axis of Vzz holds 1.02 electrons, and the two across it 1.02 each on average. These counts move charge from anions to cations, so they compare only between sites with like neighbours, and to about 0.03 electron. In our tests an imbalance of under 0.2 electron followed the gradient poorly.", "The gradient at Pt1 and Pt2 is what is left of large parts that cancel.", "At Pt1, Pt2 and Sn, a coarser mesh of k-points may change the gradient by up to a quarter, or by 0.04 × 10²¹ V/m² where it is small.", "We haven't compared a gradient at Pt1 and Pt2 with measurement, so the known error doesn't cover it."]}, "run_times": {"this_property": ["r²SCAN single point with electric field gradients (12 atoms, 720 k-points): 2.6 min on 4 vCPUs (Intel Xeon).", "r²SCAN single point with electric field gradients on a coarser k-mesh as a check (12 atoms, 320 k-points): 86 s on 4 vCPUs (Intel Xeon).", "r²SCAN single point (12 atoms, 320 k-points): 55 s on 4 vCPUs (AMD EPYC).", "Together these used 20 vCPU-minutes."]}}